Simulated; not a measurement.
{"formula": "CaVF5", "space_group": "C2/c", "property": "shifts of the vibrations at Γ with pressure", "method": {"name": "harmonic modes at Γ, from force constants by displacements in r²SCAN+U, in cells with 2% less and more volume, with the shape and atoms relaxed, in the same magnetic order", "program": "The DFT code, with our own scripts for the modes and their slopes", "known_error": "We haven't tested a magnet's slopes against measurement, but in 14 insulators without moments, half of 62 measured slopes, all under 10 cm⁻¹ per GPa, were met within 0.4."}, "notes": ["A Grüneisen parameter is −d ln ν/d ln V, and a slope is that times the frequency over the bulk modulus, both at zero pressure and 0 K.", "Under 50 cm⁻¹ neither a Grüneisen parameter nor a slope counts as a value, since a small error in the forces can change them much.", "In our tests, two codes' Grüneisen parameters differed by up to 0.15 for lines above 170 cm⁻¹, and mostly by up to 0.4 for those from 90 to 150, and none under 90 was compared. For a line near 90 cm⁻¹ that pressure softens fast, they were −5.9 and −4.4.", "Polar modes are taken at their transverse frequencies.", "The cell's angles change too, so the axes' changes needn't add up to the volume's.", "The remaining notes are on the crystal's structure and ground state.", "In our tests on five chlorides and bromides, the gap in r²SCAN with a U was up to 1.5 eV too narrow. We have tested no fluoride, whose gap may be several eV too narrow.", "r²SCAN+U can choose the wrong magnetic order, or give one to a crystal that really has none."], "values": {"highest_mode_slope_cm-1_per_GPa": 9.8, "highest_mode_gruneisen_parameter": 1.31, "least_gruneisen_parameter_of_modes_from_50_cm-1": -5.5, "modes": [{"frequency_cm-1": 47, "symmetry": "Bg", "allowed_in": "Raman", "gruneisen_parameter": null, "slope_cm-1_per_GPa": null, "kinetic_energy_and_motion": "F 99%"}, {"frequency_cm-1": 48, "symmetry": "Bg", "allowed_in": "Raman", "gruneisen_parameter": null, "slope_cm-1_per_GPa": null, "kinetic_energy_and_motion": "F 100%"}, {"frequency_cm-1": 73, "symmetry": "Ag", "allowed_in": "Raman", "gruneisen_parameter": -5.5, "slope_cm-1_per_GPa": -5.0, "kinetic_energy_and_motion": "F 100%"}, {"frequency_cm-1": 107, "symmetry": "Bu", "allowed_in": "infrared", "gruneisen_parameter": -0.2, "slope_cm-1_per_GPa": -0.3, "kinetic_energy_and_motion": "F 85%"}, {"frequency_cm-1": 124, "symmetry": "Au", "allowed_in": "infrared", "gruneisen_parameter": -1.2, "slope_cm-1_per_GPa": -1.8, "kinetic_energy_and_motion": "F 88%"}, {"frequency_cm-1": 142, "symmetry": "Ag", "allowed_in": "Raman", "gruneisen_parameter": -1.1, "slope_cm-1_per_GPa": -1.9, "kinetic_energy_and_motion": "F 99%"}, {"frequency_cm-1": 144, "symmetry": "Bu", "allowed_in": "infrared", "gruneisen_parameter": -0.5, "slope_cm-1_per_GPa": -0.9, "kinetic_energy_and_motion": "F 50%, Ca 45%"}, {"frequency_cm-1": 164, "symmetry": "Au", "allowed_in": "infrared", "gruneisen_parameter": -0.4, "slope_cm-1_per_GPa": -0.9, "kinetic_energy_and_motion": "F 81%"}, {"frequency_cm-1": 176, "symmetry": "Au", "allowed_in": "infrared", "gruneisen_parameter": 0.13, "slope_cm-1_per_GPa": 0.3, "kinetic_energy_and_motion": "F 83%, V 16%"}, {"frequency_cm-1": 186, "symmetry": "Bu", "allowed_in": "infrared", "gruneisen_parameter": -0.42, "slope_cm-1_per_GPa": -1.0, "kinetic_energy_and_motion": "F 94%"}, {"frequency_cm-1": 194, "symmetry": "Ag", "allowed_in": "Raman", "gruneisen_parameter": 1.21, "slope_cm-1_per_GPa": 2.9, "kinetic_energy_and_motion": "Ca 83%, F 17%"}, {"frequency_cm-1": 199, "symmetry": "Ag", "allowed_in": "Raman", "gruneisen_parameter": 2.91, "slope_cm-1_per_GPa": 7.2, "kinetic_energy_and_motion": "F 96%"}, {"frequency_cm-1": 217, "symmetry": "Bg", "allowed_in": "Raman", "gruneisen_parameter": 1.04, "slope_cm-1_per_GPa": 2.8, "kinetic_energy_and_motion": "F 80%, Ca 20%"}, {"frequency_cm-1": 220, "symmetry": "Bu", "allowed_in": "infrared", "gruneisen_parameter": 0.24, "slope_cm-1_per_GPa": 0.7, "kinetic_energy_and_motion": "F 52%, V 37%"}, {"frequency_cm-1": 223, "symmetry": "Bu", "allowed_in": "infrared", "gruneisen_parameter": 0.83, "slope_cm-1_per_GPa": 2.3, "kinetic_energy_and_motion": "F 72%, Ca 18%"}, {"frequency_cm-1": 226, "symmetry": "Bg", "allowed_in": "Raman", "gruneisen_parameter": 1.42, "slope_cm-1_per_GPa": 4.0, "kinetic_energy_and_motion": "F 87%"}, {"frequency_cm-1": 237, "symmetry": "Bu", "allowed_in": "infrared", "gruneisen_parameter": 0.18, "slope_cm-1_per_GPa": 0.5, "kinetic_energy_and_motion": "F 63%, Ca 32%"}, {"frequency_cm-1": 242, "symmetry": "Au", "allowed_in": "infrared", "gruneisen_parameter": 1.26, "slope_cm-1_per_GPa": 3.8, "kinetic_energy_and_motion": "F 86%"}, {"frequency_cm-1": 242, "symmetry": "Bg", "allowed_in": "Raman", "gruneisen_parameter": 1.29, "slope_cm-1_per_GPa": 3.9, "kinetic_energy_and_motion": "Ca 81%, F 19%"}, {"frequency_cm-1": 244, "symmetry": "Ag", "allowed_in": "Raman", "gruneisen_parameter": -0.02, "slope_cm-1_per_GPa": -0.1, "kinetic_energy_and_motion": "F 96%"}, {"frequency_cm-1": 263, "symmetry": "Au", "allowed_in": "infrared", "gruneisen_parameter": 0.77, "slope_cm-1_per_GPa": 2.5, "kinetic_energy_and_motion": "F 56%, V 43%"}, {"frequency_cm-1": 266, "symmetry": "Bg", "allowed_in": "Raman", "gruneisen_parameter": 0.13, "slope_cm-1_per_GPa": 0.4, "kinetic_energy_and_motion": "F 94%"}, {"frequency_cm-1": 269, "symmetry": "Bg", "allowed_in": "Raman", "gruneisen_parameter": 1.06, "slope_cm-1_per_GPa": 3.5, "kinetic_energy_and_motion": "Ca 73%, F 27%"}, {"frequency_cm-1": 276, "symmetry": "Au", "allowed_in": "infrared", "gruneisen_parameter": 3.02, "slope_cm-1_per_GPa": 10.3, "kinetic_energy_and_motion": "F 50%, Ca 45%"}, {"frequency_cm-1": 305, "symmetry": "Au", "allowed_in": "infrared", "gruneisen_parameter": 0.61, "slope_cm-1_per_GPa": 2.3, "kinetic_energy_and_motion": "F 53%, V 41%"}, {"frequency_cm-1": 311, "symmetry": "Ag", "allowed_in": "Raman", "gruneisen_parameter": 2.0, "slope_cm-1_per_GPa": 7.7, "kinetic_energy_and_motion": "F 91%"}, {"frequency_cm-1": 311, "symmetry": "Bu", "allowed_in": "infrared", "gruneisen_parameter": 1.0, "slope_cm-1_per_GPa": 3.9, "kinetic_energy_and_motion": "F 58%, V 38%"}, {"frequency_cm-1": 333, "symmetry": "Bu", "allowed_in": "infrared", "gruneisen_parameter": 1.64, "slope_cm-1_per_GPa": 6.8, "kinetic_energy_and_motion": "Ca 44%, V 31%, F 25%"}, {"frequency_cm-1": 439, "symmetry": "Au", "allowed_in": "infrared", "gruneisen_parameter": 1.17, "slope_cm-1_per_GPa": 6.4, "kinetic_energy_and_motion": "V 68%, F 30%; stretches V–F"}, {"frequency_cm-1": 461, "symmetry": "Ag", "allowed_in": "Raman", "gruneisen_parameter": 1.54, "slope_cm-1_per_GPa": 8.8, "kinetic_energy_and_motion": "F 100%; stretches V–F"}, {"frequency_cm-1": 461, "symmetry": "Bg", "allowed_in": "Raman", "gruneisen_parameter": 1.47, "slope_cm-1_per_GPa": 8.4, "kinetic_energy_and_motion": "F 99%; stretches V–F"}, {"frequency_cm-1": 474, "symmetry": "Bu", "allowed_in": "infrared", "gruneisen_parameter": 1.41, "slope_cm-1_per_GPa": 8.3, "kinetic_energy_and_motion": "F 60%, V 39%; stretches V–F"}, {"frequency_cm-1": 482, "symmetry": "Au", "allowed_in": "infrared", "gruneisen_parameter": 1.3, "slope_cm-1_per_GPa": 7.8, "kinetic_energy_and_motion": "F 56%, V 44%; stretches V–F"}, {"frequency_cm-1": 501, "symmetry": "Bg", "allowed_in": "Raman", "gruneisen_parameter": 1.84, "slope_cm-1_per_GPa": 11.4, "kinetic_energy_and_motion": "F 98%; stretches V–F"}, {"frequency_cm-1": 519, "symmetry": "Bu", "allowed_in": "infrared", "gruneisen_parameter": 2.31, "slope_cm-1_per_GPa": 14.8, "kinetic_energy_and_motion": "F 76%, V 24%; stretches V–F"}, {"frequency_cm-1": 544, "symmetry": "Bu", "allowed_in": "infrared", "gruneisen_parameter": 1.31, "slope_cm-1_per_GPa": 8.8, "kinetic_energy_and_motion": "F 63%, V 37%; stretches V–F"}, {"frequency_cm-1": 582, "symmetry": "Au", "allowed_in": "infrared", "gruneisen_parameter": 1.24, "slope_cm-1_per_GPa": 8.9, "kinetic_energy_and_motion": "F 66%, V 34%; stretches V–F"}, {"frequency_cm-1": 585, "symmetry": "Ag", "allowed_in": "Raman", "gruneisen_parameter": 1.14, "slope_cm-1_per_GPa": 8.2, "kinetic_energy_and_motion": "F 100%; stretches V–F"}, {"frequency_cm-1": 605, "symmetry": "Bg", "allowed_in": "Raman", "gruneisen_parameter": 1.31, "slope_cm-1_per_GPa": 9.8, "kinetic_energy_and_motion": "F 97%; stretches V–F"}], "bulk_modulus_GPa": 81, "percent_change_of_axes_for_1_percent_of_volume": {"a": 0.27, "b": 0.36, "c": 0.35}}, "structure": {"cell": {"a": 9.045, "b": 6.463, "c": 7.686, "beta": 115.29}, "sites": [["Ca", "4e", 0, 0.4536, 0.25], ["V", "4a", 0, 0, 0], ["F", "4e", 0, 0.0875, 0.25], ["F", "8f", 0.0119, 0.2956, 0.9686], ["F", "8f", 0.2304, 0.02, 0.6193]], "relaxed_in": "r²SCAN+U (U = 1 eV on V)", "starting_structure": "a calculated one from the Materials Project"}, "ground_state": {"method": "r²SCAN+U", "program": "dft", "energy_above_hull_meV_per_atom": 0, "magnetic_order": "antiferromagnetic"}, "notes_on_the_results": {"notes": ["A separate calculation of its harmonic spectrum, by frozen waves, found no imaginary mode at its own wavevectors."]}, "run_times": {"this_property": ["r²SCAN+U relaxation in a fixed cell, 7 runs (14 atoms, 196 k-points, spin-polarised): from 26 s (1 step) to 73 s (4 steps) on 16 vCPUs (AMD EPYC), summing to 6.7 min.", "r²SCAN+U finite-difference Γ-point phonons with their ground state, 3 runs (14 atoms, 75 k-points, spin-polarised): 9.0 to 11 min each on 16 vCPUs (Intel Xeon), summing to 29 min.", "Together these used 9.6 vCPU-hours."]}}